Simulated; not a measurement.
{"title": "Electromigration barriers: the Si adatom on Ru2Si(010)", "crystal": {"formula": "Ru2Si", "structure": "space group Pnma", "space group": "Pnma (62)", "r²SCAN conventional cell's edges in Å, and its angles": [5.265, 4.005, 7.392, 90.0, 90.0, 90.0]}, "face": "An ideal cut, bare and relaxed, with no search for a reconstruction or segregation. It has Ru and Si outermost. Of the 5 densest lattice planes that were compared, this has the lowest r²SCAN surface energy, as the mean of a cut's two sides.", "method": "Plane-wave PAW DFT, in a periodic slab of 120 atoms, 8.0 Å thick, with its lowest layers held, about 15 Å of vacuum and a dipole correction, at the perfect crystal's lattice at 0 K, with no spin–orbit coupling or zero-point energy. The learned potential PET-MAD proposed the starting structures, and gives none of the values. Structures and vibrations are r²SCAN's, without spin, with 0.25 eV of Gaussian smearing and k-points about 0.24 Å⁻¹ apart. Energies are single points on an interpolated mesh that is twice as fine, extrapolated from 0.15 eV of smearing to none, each with a search for lower electronic and magnetic states at 0.24 Å⁻¹. PBEsol and RPBE take those structures, scaled to their own volumes of the crystal. The smooth cutoff's middle is 450 eV in r²SCAN and 360 eV in the others. The vibrations of form 2 were run separately, in 14 minutes on an H100, and aren't among its listed runs.", "lab_check": "This method missed its lab check. The main method differed from 11 measured barriers of a metal's own adatom, on faces of Al, Cu, Ir, Rh and W, by 22% on average (9 too high), and gave no value for 1 more. Our limit for passing is 20%. Vacancies, formation energies and compounds' faces are unchecked.", "our_tests": "In r²SCAN, on pure metals, larger slabs moved 47 defects' easiest barriers on average by 5% of their mean size (0.29 eV at most, and 8 by over 10%), their formation energies by 10% (0.22 eV, and 22), and 39 activation energies by 4% (0.28 eV, and 7). Denser k-points moved barriers and activation energies by under 1% on average, and δD's prefactor by up to twofold. Compounds' faces weren't tested so. A search can miss a lower form or route. ", "about": "As this defect travels it carries 1 Si atom with it. A migration barrier is the highest saddle of the lowest route found on which the defect advances without end, over the lowest form that has the same atoms, which needn't lie on that route. How much it carries depends on its number too, so the activation energy adds its formation energy, with atoms taken from or given to the bulk. That is an effective energy at 300 °C, with the chemical potentials that the bulk's single defects set at the exact composition. δD is its number per area in equilibrium, with its vibrations' entropy, times its diffusion coefficient and an atom's volume, on a terrace with no steps or thermal expansion. Neither δD nor the activation energy is given where it forms for under 0.15 eV in this slab, since a face with so cheap a defect wouldn't stay as it was cut. Rates are from classical harmonic transition-state theory, with the forms in equilibrium with each other, and are poor for barriers under about 0.15 eV. All methods use r²SCAN's vibrations of all the free atoms, in which any mode under 0.8 THz counts as that, but for a saddle's unstable one. Diffusion is that of a walk on the listed hops. A hop with no prefactor of its own takes that of r²SCAN's limiting one, and a form with no vibrations of its own takes the entropy of r²SCAN's lowest. The walk's count of parallel paths can be threefold off. The temperatures stand for a working chip, an accelerated test and the hottest step in making its wiring, at zero pressure. The current's force isn't calculated here. Lengths are in Å, volumes in Å³, charges in e and moments in μB. Bader charges are rough, and are left out where the program found their basins unstable.", "search": {"about": "The potential tried the extra atom's hops, alone and in exchange with a neighbour. The defect could have at most two further misplaced atoms or empty sites, within about 5 Å, and no deeper than 1.6 Å. It sought no saddle over 7 eV. r²SCAN screened the likely hops by single points, and refined the lowest routes by climbing-image elastic bands.", "on the potential": {"forms": 7, "elastic bands": 98}, "in r²SCAN": {"single points": 14, "relaxations": 4, "elastic bands": 5}}, "effective formation energy of its lowest form, eV": {"r²SCAN": -0.08, "PBEsol": -0.07, "RPBE": -0.06, "spread": "0.02 eV, or 30% of their mean size"}, "supercell": [[10.5297, -7.3918, 0.0], [10.5297, 7.3918, 0.0], [0.0, 0.0, 23.0]], "top layers of the clean face, in r²SCAN": {"Si": {"mean Bader charge": 0.48}, "Ru": {"mean Bader charge": -0.35}}, "forms, with energies over each method's lowest": [{"form": 1, "energy, eV": {"r²SCAN": 0.0, "PBEsol": 0.0, "RPBE": 0.0}, "in r²SCAN": {"parts": [{"part": "Si adatom", "height over the top": 1.66, "straight beneath": "Si, 3.6 down", "neighbours": {"Ru": "1 at 2.31, 2 at 2.36"}, "Bader charge": 0.58}], "structure": {"elements, in order": "Si16Ru32Si25Ru48", "positions": [[11.5848, -4.4181, 6.5], [3.6875, 0.7222, 6.5], [14.7395, -2.9737, 8.5027], [12.1071, -0.7222, 8.5027], [6.3199, 2.9737, 6.5], [8.9523, 0.7222, 6.5], [9.4747, 4.4181, 8.5027], [17.372, -0.7222, 8.5027], [11.5848, 2.9737, 6.5], [14.2172, 0.7222, 6.5], [14.7395, 4.4181, 8.5027], [1.5774, -0.7222, 8.5027], [6.3199, -4.4181, 6.5], [19.4821, 0.7222, 6.5], [9.4747, -2.9737, 8.5027], [6.8422, -0.7222, 8.5027], [10.6034, -2.1263, 6.5], [13.2358, -1.5696, 6.5], [14.0409, -4.179, 6.5], [0.8787, 0.4831, 6.5], [5.1912, 2.1263, 8.5027], [2.5587, 1.5696, 8.5027], [12.2834, -3.2127, 8.5027], [14.9158, -0.4831, 8.5027], [15.8683, -2.1263, 6.5], [18.5007, -1.5696, 6.5], [8.776, 3.2127, 6.5], [6.1436, 0.4831, 6.5], [10.456, 2.1263, 8.5027], [7.8236, 1.5696, 8.5027], [7.0185, 4.179, 8.5027], [20.1807, -0.4831, 8.5027], [10.6034, 5.2655, 6.5], [2.7061, -1.5696, 6.5], [14.0409, 3.2127, 6.5], [11.4085, 0.4831, 6.5], [15.7209, 2.1263, 8.5027], [13.0885, 1.5696, 8.5027], [12.2834, 4.179, 8.5027], [4.3861, -0.4831, 8.5027], [5.3385, -2.1263, 6.5], [7.971, -1.5696, 6.5], [8.776, -4.179, 6.5], [16.6733, 0.4831, 6.5], [10.456, -5.2655, 8.5027], [18.3533, 1.5696, 8.5027], [7.0185, -3.2127, 8.5027], [9.651, -0.4831, 8.5027], [11.5749, -4.3991, 10.5183], [3.6711, 0.7137, 10.5076], [14.7051, -3.0262, 12.5125], [12.0602, -0.6686, 12.5684], [11.5465, -4.3276, 14.5054], [3.6483, 0.613, 14.5204], [6.3089, 2.9845, 10.5008], [8.9485, 0.7071, 10.5095], [9.4453, 4.3547, 12.5243], [17.3709, -0.6466, 12.524], [6.2936, 3.0821, 14.5102], [8.8707, 0.6154, 14.4948], [11.5766, 2.9826, 10.5023], [14.2029, 0.709, 10.5092], [14.7121, 4.358, 12.5139], [1.5518, -0.6544, 12.519], [11.5517, 3.0951, 14.5255], [14.2538, 0.654, 14.4965], [6.3078, -4.4071, 10.5031], [19.476, 0.7138, 10.5015], [9.4346, -3.0423, 12.5193], [6.8102, -0.6483, 12.5263], [6.2847, -4.2894, 14.5188], [19.4475, 0.6232, 14.5129], [1.2679, 6.383, 16.1754], [10.595, -2.1317, 10.5157], [13.232, -1.5593, 10.5283], [14.0206, -4.1847, 10.4946], [0.8653, 0.497, 10.4921], [5.1922, 2.1141, 12.4611], [2.5603, 1.5919, 12.4766], [12.2879, -3.1816, 12.5428], [14.9592, -0.4955, 12.5225], [10.5338, -2.1337, 14.5285], [13.2633, -1.5629, 14.4714], [14.1129, -4.3199, 14.5049], [0.9116, 0.6117, 14.5131], [15.868, -2.1276, 10.5056], [18.4986, -1.564, 10.5119], [8.7619, 3.2004, 10.4883], [6.1224, 0.4926, 10.4902], [10.4506, 2.113, 12.4551], [7.8166, 1.5958, 12.4584], [7.0283, 4.2004, 12.5169], [20.1887, -0.4999, 12.5234], [15.8554, -2.1043, 14.3931], [18.4731, -1.5894, 14.4083], [8.8133, 3.0718, 14.5103], [6.1694, 0.6332, 14.5142], [10.5997, 5.2595, 10.5183], [2.7023, -1.5676, 10.5162], [14.0228, 3.1935, 10.4958], [11.3943, 0.487, 10.502], [15.7258, 2.117, 12.4713], [13.0892, 1.5714, 12.4886], [12.292, 4.1912, 12.5273], [4.3908, -0.4989, 12.525], [10.5653, 5.2843, 14.4074], [2.6582, -1.582, 14.4109], [14.0844, 3.1016, 14.5121], [11.3866, 0.6467, 14.5419], [5.3326, -2.1293, 10.5087], [7.9627, -1.5632, 10.5134], [8.758, -4.1875, 10.4865], [16.6577, 0.4953, 10.4915], [10.4513, -5.2857, 12.4699], [18.3585, 1.5936, 12.4603], [7.016, -3.1853, 12.5174], [9.6506, -0.5202, 12.5323], [5.2872, -2.1005, 14.4076], [7.9083, -1.5965, 14.4161], [8.7872, -4.2997, 14.5068], [16.7465, 0.6427, 14.5202]]}}}, {"form": 2, "energy, eV": {"r²SCAN": 0.01, "PBEsol": 0.16, "RPBE": 0.08}, "in r²SCAN": {"parts": [{"part": "Si adatom", "height over the top": 0.75, "straight beneath": "no atom", "neighbours": {"Ru": "1 at 2.24, 1 at 2.27, 1 at 2.58, 1 at 2.72, 1 at 2.89", "Si": "1 at 2.55"}}], "other atoms far off any site, with that distance": [["Ru", 0.93]], "its vibrations' entropy over form 1's, in k": -0.5, "its share of these defects at 300 °C": 0.3}}, {"form": 3, "energy, eV": {"r²SCAN": 0.77, "PBEsol": 0.79, "RPBE": 0.71}, "in r²SCAN": {"parts": [{"part": "Si adatom", "height over the top": 1.01, "straight beneath": "Ru, 2.9 down", "neighbours": {"Ru": "1 at 2.28, 1 at 2.42, 1 at 2.51, 1 at 2.87", "Si": "1 at 2.33, 1 at 2.52"}}], "other atoms far off any site, with that distance": [["Si", 0.73]]}}], "hops, with energies likewise": [{"hop": 1, "from form": 2, "to form": 1, "moves": ["Si goes 1.48 Å"], "saddle, eV": {"r²SCAN": 0.21, "PBEsol": 0.25, "RPBE": 0.2}}, {"hop": 2, "from form": 1, "to form": 2, "moves": ["Si goes 2.46 Å"], "saddle, eV": {"r²SCAN": 0.61, "PBEsol": 0.58, "RPBE": 0.53}, "r²SCAN Vineyard prefactor from form 1, THz": 6.8}, {"hop": 3, "from form": 3, "to form": 1, "moves": ["Si goes 2.6 Å"], "saddle, eV": {"r²SCAN": 0.98, "PBEsol": 0.97, "RPBE": 0.87}}, {"hop": 4, "from form": 3, "to form": 2, "moves": ["Si goes 2.49 Å, from Si's site to off the sites", "Si goes 2.47 Å, from off the sites to Si's site", "Ru swings aside and back"], "saddle, eV": {"r²SCAN": 1.58, "PBEsol": 1.6, "RPBE": 1.43}, "r²SCAN Vineyard prefactor from form 1, THz": 11.0}], "directions": {"along [100]": {"the hops in one period of r²SCAN's route, each in some orientation and sense": [2, 1, 2, 1], "limiting hop": {"r²SCAN": 2, "PBEsol": 2, "RPBE": 2}, "migration barrier, eV": {"r²SCAN": 0.61, "PBEsol": 0.58, "RPBE": 0.53, "spread": "0.08 eV, or 13% of their mean size"}, "rates": {"r²SCAN unstable mode, i THz": 3.3, "r²SCAN Vineyard prefactor from form 1, in the fixed cell, THz": 6.8, "log10 of the passages over one such saddle each way, per second, over the number of defects in the lowest form": {"100 °C": {"r²SCAN": 4.6, "PBEsol": 5.0, "RPBE": 5.6, "spread": 1.0}, "300 °C": {"r²SCAN": 7.5, "PBEsol": 7.7, "RPBE": 8.1, "spread": 0.6}, "400 °C": {"r²SCAN": 8.3, "PBEsol": 8.5, "RPBE": 8.8, "spread": 0.5}}}, "log10 of the defect's own diffusion coefficient at 300 °C, in cm²/s": {"r²SCAN": -7.9, "PBEsol": -7.5, "RPBE": -7.1}, "limiting saddle, in r²SCAN": {"moving atoms": [{"element": "Si", "off the straight line": 0.72, "neighbours": {"Ru": "1 at 2.27, 1 at 2.31", "Si": "1 at 2.75"}, "Bader charge": 0.6}], "structure": {"elements, in order": "Si16Ru32Si25Ru48", "positions": [[11.5848, -4.4181, 6.5], [3.6875, 0.7222, 6.5], [14.7395, -2.9737, 8.5027], [12.1071, -0.7222, 8.5027], [6.3199, 2.9737, 6.5], [8.9523, 0.7222, 6.5], [9.4747, 4.4181, 8.5027], [17.372, -0.7222, 8.5027], [11.5848, 2.9737, 6.5], [14.2172, 0.7222, 6.5], [14.7395, 4.4181, 8.5027], [1.5774, -0.7222, 8.5027], [6.3199, -4.4181, 6.5], [19.4821, 0.7222, 6.5], [9.4747, -2.9737, 8.5027], [6.8422, -0.7222, 8.5027], [10.6034, -2.1263, 6.5], [13.2358, -1.5696, 6.5], [14.0409, -4.179, 6.5], [0.8787, 0.4831, 6.5], [5.1912, 2.1263, 8.5027], [2.5587, 1.5696, 8.5027], [12.2834, -3.2127, 8.5027], [14.9158, -0.4831, 8.5027], [15.8683, -2.1263, 6.5], [18.5007, -1.5696, 6.5], [8.776, 3.2127, 6.5], [6.1436, 0.4831, 6.5], [10.456, 2.1263, 8.5027], [7.8236, 1.5696, 8.5027], [7.0185, 4.179, 8.5027], [20.1807, -0.4831, 8.5027], [10.6034, 5.2655, 6.5], [2.7061, -1.5696, 6.5], [14.0409, 3.2127, 6.5], [11.4085, 0.4831, 6.5], [15.7209, 2.1263, 8.5027], [13.0885, 1.5696, 8.5027], [12.2834, 4.179, 8.5027], [4.3861, -0.4831, 8.5027], [5.3385, -2.1263, 6.5], [7.971, -1.5696, 6.5], [8.776, -4.179, 6.5], [16.6733, 0.4831, 6.5], [10.456, -5.2655, 8.5027], [18.3533, 1.5696, 8.5027], [7.0185, -3.2127, 8.5027], [9.651, -0.4831, 8.5027], [11.5767, -4.3966, 10.5202], [3.6622, 0.7145, 10.5073], [14.6808, -3.016, 12.529], [11.9982, -0.6806, 12.5413], [11.5172, -4.3535, 14.5157], [3.6728, 0.6546, 14.5138], [6.3096, 2.9835, 10.5083], [8.944, 0.7118, 10.512], [9.4633, 4.3342, 12.5225], [17.4102, -0.655, 12.5231], [6.3106, 3.0731, 14.5072], [8.8974, 0.5833, 14.519], [11.5713, 2.9809, 10.5062], [14.2065, 0.7085, 10.5036], [14.7069, 4.3649, 12.5089], [1.5497, -0.6584, 12.507], [11.5483, 3.0488, 14.5161], [14.2914, 0.6903, 14.493], [6.3051, -4.4059, 10.5034], [19.4808, 0.7118, 10.4977], [9.42, -3.0492, 12.5138], [6.8151, -0.6475, 12.5223], [6.2648, -4.2865, 14.5227], [19.452, 0.6088, 14.5222], [1.5685, 5.1396, 16.1837], [10.5928, -2.1345, 10.5129], [13.2349, -1.558, 10.5339], [14.0222, -4.1844, 10.5008], [0.8692, 0.5015, 10.4919], [5.1863, 2.1236, 12.4835], [2.5568, 1.5941, 12.4876], [12.2709, -3.1869, 12.5532], [15.0157, -0.4788, 12.5004], [10.492, -2.1691, 14.5261], [13.2794, -1.493, 14.4003], [14.0398, -4.2649, 14.5396], [0.9065, 0.5928, 14.5144], [15.8694, -2.1309, 10.5134], [18.5025, -1.5685, 10.5067], [8.765, 3.198, 10.49], [6.1178, 0.5004, 10.495], [10.4589, 2.0872, 12.4719], [7.8195, 1.5954, 12.4747], [7.045, 4.1985, 12.519], [20.1868, -0.5067, 12.5238], [15.8655, -2.1108, 14.3854], [18.4959, -1.6094, 14.4143], [8.8426, 3.0502, 14.5167], [6.1906, 0.613, 14.5195], [10.603, 5.2604, 10.5159], [2.704, -1.5703, 10.5169], [14.0229, 3.1904, 10.4966], [11.3944, 0.4857, 10.4948], [15.7238, 2.1154, 12.4731], [13.0928, 1.5543, 12.4906], [12.2907, 4.1795, 12.5289], [4.3933, -0.4861, 12.522], [10.5832, 5.2711, 14.4], [2.6647, -1.5589, 14.3967], [14.075, 3.1166, 14.5091], [11.383, 0.6141, 14.5369], [5.3309, -2.1262, 10.5084], [7.9593, -1.5608, 10.509], [8.7541, -4.1883, 10.4828], [16.6689, 0.496, 10.4865], [10.442, -5.2878, 12.4706], [18.3618, 1.5916, 12.452], [7.0062, -3.184, 12.517], [9.6172, -0.5221, 12.5253], [5.277, -2.0958, 14.4073], [7.8988, -1.6114, 14.4228], [8.74, -4.3299, 14.5043], [16.7918, 0.6372, 14.513]]}}}, "across [100]": {"the hops in one period of r²SCAN's route, each in some orientation and sense": [4, 2, 3], "limiting hop": {"r²SCAN": 4, "PBEsol": 4, "RPBE": 4}, "migration barrier, eV": {"r²SCAN": 1.58, "PBEsol": 1.6, "RPBE": 1.43, "spread": "0.17 eV, or 11% of their mean size"}, "rates": {"r²SCAN unstable mode, i THz": 0.9, "r²SCAN Vineyard prefactor from form 1, in the fixed cell, THz": 11.0, "log10 of the passages over one such saddle each way, per second, over the number of defects in the lowest form": {"100 °C": {"r²SCAN": -8.2, "PBEsol": -8.6, "RPBE": -6.3, "spread": 2.3}, "300 °C": {"r²SCAN": -0.8, "PBEsol": -1.0, "RPBE": 0.5, "spread": 1.5}, "400 °C": {"r²SCAN": 1.2, "PBEsol": 1.0, "RPBE": 2.3, "spread": 1.3}}}, "log10 of the defect's own diffusion coefficient at 300 °C, in cm²/s": {"r²SCAN": -15.2, "PBEsol": -15.3, "RPBE": -13.9}, "limiting saddle, in r²SCAN": {"moving atoms": [{"element": "Si", "off the straight line": 0.36, "neighbours": {"Ru": "1 at 2.26, 1 at 2.36, 1 at 2.41, 1 at 2.50", "Si": "1 at 2.45"}, "Bader charge": 0.54}, {"element": "Si", "off the straight line": 0.66, "neighbours": {"Ru": "1 at 2.30, 1 at 2.40, 1 at 2.50, 1 at 2.56", "Si": "1 at 2.45, 1 at 2.52"}, "Bader charge": 0.48}, {"element": "Ru", "off the straight line": 0.94, "neighbours": {"Si": "1 at 2.30, 1 at 2.31, 1 at 2.71", "Ru": "1 at 2.43, 1 at 2.59, 1 at 2.83"}, "Bader charge": -0.54}], "structure": {"elements, in order": "Si16Ru32Si25Ru48", "positions": [[11.5848, -4.4181, 6.5], [3.6875, 0.7222, 6.5], [14.7395, -2.9737, 8.5027], [12.1071, -0.7222, 8.5027], [6.3199, 2.9737, 6.5], [8.9523, 0.7222, 6.5], [9.4747, 4.4181, 8.5027], [17.372, -0.7222, 8.5027], [11.5848, 2.9737, 6.5], [14.2172, 0.7222, 6.5], [14.7395, 4.4181, 8.5027], [1.5774, -0.7222, 8.5027], [6.3199, -4.4181, 6.5], [19.4821, 0.7222, 6.5], [9.4747, -2.9737, 8.5027], [6.8422, -0.7222, 8.5027], [10.6034, -2.1263, 6.5], [13.2358, -1.5696, 6.5], [14.0409, -4.179, 6.5], [0.8787, 0.4831, 6.5], [5.1912, 2.1263, 8.5027], [2.5587, 1.5696, 8.5027], [12.2834, -3.2127, 8.5027], [14.9158, -0.4831, 8.5027], [15.8683, -2.1263, 6.5], [18.5007, -1.5696, 6.5], [8.776, 3.2127, 6.5], [6.1436, 0.4831, 6.5], [10.456, 2.1263, 8.5027], [7.8236, 1.5696, 8.5027], [7.0185, 4.179, 8.5027], [20.1807, -0.4831, 8.5027], [10.6034, 5.2655, 6.5], [2.7061, -1.5696, 6.5], [14.0409, 3.2127, 6.5], [11.4085, 0.4831, 6.5], [15.7209, 2.1263, 8.5027], [13.0885, 1.5696, 8.5027], [12.2834, 4.179, 8.5027], [4.3861, -0.4831, 8.5027], [5.3385, -2.1263, 6.5], [7.971, -1.5696, 6.5], [8.776, -4.179, 6.5], [16.6733, 0.4831, 6.5], [10.456, -5.2655, 8.5027], [18.3533, 1.5696, 8.5027], [7.0185, -3.2127, 8.5027], [9.651, -0.4831, 8.5027], [11.5478, -4.4135, 10.5911], [3.7158, 0.7219, 10.4402], [14.6913, -3.0018, 12.5581], [12.0706, -0.7241, 12.4991], [12.0775, -3.4815, 15.1298], [3.994, 0.5624, 14.5391], [6.3197, 3.0105, 10.5029], [8.9589, 0.7115, 10.4821], [9.3671, 4.2763, 12.464], [17.3273, -0.6338, 12.5634], [6.2278, 3.2034, 14.5707], [8.9435, 0.6517, 14.5303], [11.5607, 2.9945, 10.5139], [14.199, 0.7188, 10.5003], [14.7144, 4.4365, 12.4835], [1.4558, -0.6587, 12.5166], [11.8342, 2.8039, 14.506], [14.1788, 0.7724, 14.5012], [6.3473, -4.4043, 10.497], [19.447, 0.6881, 10.5045], [9.5341, -3.1748, 12.5847], [6.8597, -0.6248, 12.4854], [6.1883, -4.1481, 14.5311], [19.1251, 0.8428, 14.5683], [1.6634, 1.5097, 14.6605], [10.6026, -2.1445, 10.5642], [13.2277, -1.5806, 10.5349], [14.0065, -4.19, 10.5166], [0.8354, 0.5457, 10.5346], [5.236, 2.1551, 12.4581], [2.6309, 1.5202, 12.4635], [12.2577, -3.2599, 12.6462], [14.9178, -0.4484, 12.5143], [10.4335, -2.0674, 14.4943], [13.2558, -1.487, 14.4544], [14.187, -4.3757, 14.5693], [0.1194, -0.186, 14.8265], [15.8442, -2.1234, 10.519], [18.4692, -1.5794, 10.4932], [8.7635, 3.1921, 10.4606], [6.1523, 0.5084, 10.4788], [10.4698, 2.1102, 12.5323], [7.848, 1.6104, 12.4435], [7.003, 4.2541, 12.5332], [20.1018, -0.5862, 12.5023], [15.8657, -1.9832, 14.4141], [18.5476, -1.5183, 14.435], [8.6068, 3.0525, 14.5249], [6.3643, 0.7371, 14.5328], [10.5876, 5.2707, 10.5157], [2.6971, -1.5499, 10.5218], [14.0197, 3.2159, 10.4869], [11.404, 0.5135, 10.5126], [15.7203, 2.1681, 12.4476], [13.0836, 1.6079, 12.502], [12.3015, 4.218, 12.503], [4.4442, -0.4805, 12.4435], [10.5661, 4.8223, 14.3719], [2.6287, -1.4239, 14.3969], [14.2208, 3.254, 14.4931], [11.4121, 0.4653, 14.4849], [5.3446, -2.1246, 10.4817], [7.9781, -1.5717, 10.4924], [8.8231, -4.2114, 10.5227], [16.6581, 0.4944, 10.4963], [10.5038, -5.44, 12.7903], [18.328, 1.6139, 12.4486], [7.051, -3.1459, 12.504], [9.6206, -0.4981, 12.5015], [5.3237, -1.9115, 14.3906], [7.9137, -1.5293, 14.4031], [8.5534, -4.18, 14.5727], [16.6686, 0.7398, 14.522]]}}}}, "for reference, copper's adatom on (111), calculated alike": {"migration barrier, eV": {"r²SCAN": 0.05, "PBEsol": 0.05, "RPBE": 0.05}, "activation energy, with its formation, eV": {"r²SCAN": 0.94, "PBEsol": 0.99, "RPBE": 0.75}}, "doubts": ["Some of these results are doubtful; see the notes after them."], "notes_on_the_results": {"doubts": ["In r²SCAN the Si adatom on (010) forms for under 0.15 eV, so in equilibrium this face wouldn't stay as it was cut."]}, "run_times": ["r²SCAN relaxation of the crystal, and its stresses in each functional, in the DFT code (12 atoms): 157 s on 16 vCPUs (AMD EPYC).", "r²SCAN relaxation of the clean face in the DFT code (30 atoms): 38 s on 16 vCPUs (AMD EPYC).", "r²SCAN relaxation, 4 runs (120 to 121 atoms): 14 to 22 s each on one H100.", "r²SCAN single point, with a search for lower electronic states, in the DFT code, 8 runs (120 to 121 atoms): 52 to 66 s each on one H100.", "PBEsol single point, with a search for lower electronic states, in the DFT code, 8 runs (120 to 121 atoms): 19 to 27 s each on one H100.", "RPBE single point, with a search for lower electronic states, in the DFT code, 8 runs (120 to 121 atoms): 20 to 29 s each on one H100.", "r²SCAN vibrations in the DFT code (120 atoms): 106 s on one H100.", "search for forms and paths on a learned potential (121 atoms): 1,366 s on 16 vCPUs (AMD EPYC).", "r²SCAN single points on proposed structures in the DFT code, 3 runs (121 atoms): 11 to 22 s each on one H100.", "r²SCAN climbing-image elastic band in the DFT code, 4 runs (121 atoms): 30 to 54 s each on one H100.", "r²SCAN relaxation (121 atoms): 125 s on 16 vCPUs (Intel Xeon 6975P-C).", "r²SCAN climbing-image elastic band in the DFT code (121 atoms): 852 s on 16 vCPUs (Intel Xeon).", "r²SCAN vibrations, for some of the atoms, in the DFT code, 15 runs (121 atoms): 155 to 189 s each on one H100."]}